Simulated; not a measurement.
{"property": "capture of carriers at a defect's level", "host": "4H-SiC", "formula": "SiC", "space_group": "P6_3mc", "defect": "Be on a site of Si next to Be on a site of Si", "symbol": "Be_Si–Be_Si", "level": "(0/-1)", "lies_on": "the hexagonal site of Si and the hexagonal site of Si", "series": ["Capture at the levels of Be_Si–Be_Si in 4H-SiC", "Capture at the (0/-1) level of Be_Si in 4H-SiC, alone and with a neighbouring defect"], "method": "Every value is calculated by DFT, and not measured, in our plane-wave PAW DFT code. Each is under its method's name: the screened hybrid HSE06; DD-r²SCAN, which is r²SCAN with a share of 1/ε∞ = 0.151 of unscreened exact exchange; the middle-range hybrid HISS; or plain r²SCAN, whose gap is too narrow. The cell has 160 sites, on r²SCAN's lattice, with a shifted 2×2×2 k-mesh and smooth cutoffs centred on 390 eV (HSE06, DD-r²SCAN, HISS and r²SCAN). Each charge's start came from a search of many sites, shapes and spins in r²SCAN and HSE06, on an earlier build. HSE06 relaxed those starts. To find two states that a downhill path joins, one charge's structure is then given the other charge and relaxed. Each method relaxed both states at those spins, and followed each along the line through the minima, with closed shells kept unpolarised. Lower electronic states were searched for at both minima's structures, and not at the other points. The points take a looser SCF tolerance than the default, which moved a test's energy by under 0.2 meV. Where the carrier leaves its orbital on the defect, the difference of the two curves is extended as a straight line. Levels have Kumagai and Oba's correction (Phys. Rev. B 89, 195205), and count from that method's own band edges. The ions beyond the cell are added, as a second vibration that a point charge displaces, to the relaxation energies, Huang–Rhys factors, light, barriers and cross-sections. Cross-sections follow Alkauskas, Yan and Van de Walle (Phys. Rev. B 90, 075202), on each method's anharmonic curves. All take HSE06's electron–phonon coupling with the bands within 26 meV of the edge, uncorrected for the cell's charge, and a point charge's Sommerfeld factor at HSE06's harmonic mean mass. That analysis is by our own code. There is no spin–orbit coupling, dispersion term, vibrational entropy or narrowing of the gap by vibrations.", "lab_check": {"result": "This kind missed most of the marks that were set before it was compared with measurements. Only its levels passed. The figures are HSE06's, mostly for Si, Ge and GaN, and no gate oxide or silicon nitride was checked.", "levels": "Passed in HSE06 and DD-r²SCAN, and missed in the other two. 55 of 57 were found, and missed by 0.13 eV on average (10% of the gap), and by up to 0.67. DD-r²SCAN's missed by 0.13, HISS's by 0.18 and r²SCAN's by 0.28. Differences within a host missed by 0.14 eV, which is 90% of their mean size, though those over 0.2 eV had the right sign in 93% of pairs. The only three in oxides (Ga₂O₃ and ZnO) were all about 0.4 eV too shallow (34 to 71% of their depth). HSE06's gaps of GaN and AlN are 8% too narrow, and the other hybrids' 5 to 16% too wide. Oxides' gaps may be further off.", "relaxation_energies": "Missed. 20 were too large by 0.17 eV on average (53% of the measured mean), as an offset and not a factor, and the other hybrids' were larger still. In GaN about 0.07 eV of that comes from how the measured ones are defined. Changes within a host were good to 28%, and those over 0.1 eV had the right sign in 96% of pairs. Ten phonon energies were 37% too low, largely as they leave out the ions beyond the cell.", "light": "Missed. All 16 energies were too low, by 0.45 eV on average (17%; DD-r²SCAN's missed by 12% and HISS's by 11%) and by up to 1.3 in ZnO, though changes over 0.2 eV within a host all had the right sign. Ten widths in GaN were within 11% on average, but their order was unreliable.", "cross_sections": "Missed badly. 30 of 44 got a value. The 16 that release under three times their relaxation energy were off by a median factor of 10, and by up to 10⁵. The other 14 were off by a median factor of about 6,000, and by up to 10¹⁰ or more, nearly all too low, as were all 7 at attractive centres.", "barriers": "Missed. The cross-sections' own had a value for only 11, which missed by 0.02 eV on average, or as much as their size. Of the 16 classical barriers on the curves, 8 were under 0.1 eV, and the rest were 0.12 to 2.3 eV. So a high barrier or a small cross-section here doesn't show that the real capture is slow."}, "known_error": "A random sample, of 69 levels of 25 defects, was repeated in HSE06 in a cell about twice as large, at one k-point. In gaps over 2 eV the levels moved by 0.3% of the gap on average, the relaxation energies by 1.5% of their mean and the barriers by 5% of theirs. In narrower gaps those were 1.3%, 7% and 27%, the last mostly in a few cases. Cross-sections typically moved under twofold, but at worst by over 10⁵ (in Ge). By the later, fuller set of those repeats, about one in nine distances between the minima, and one in seven Huang–Rhys factors, moved by 10% or more. Searching 26 crossings in all coordinates changed their barriers by about 20% of their mean, and lowered 5 by over 0.1 eV. In a small cell, VASP's HSE06 repeated 172 sums of the two relaxation energies to 0.3% of their mean in the wider gaps, and to 0.5% in the narrower. In one more it ended in another electronic state, and was 55% higher. A barrier that rests on an extended curve is rough. Searching 61 defects again, with three times the random moves, found a lower state at 7 of their 183 stable charges (4%).", "definitions": "Q is the mass-weighted distance along the straight line from the higher charge's minimum (x = 0) to the lower's (x = 1). A charge's relaxation energy is its energy at the other's structure above its own minimum. Its phonon energy is from the cell's curvature along Q about that minimum, and its Huang–Rhys factor counts the phonons in its relaxation. A barrier on the curves is the least classical energy at which the two states meet, with the carrier at its band's edge. Tunnelling or a crossing off the line can make a real activation energy far lower, and a repulsive centre's field adds to it. Marcus's is (released − λ)²/4λ, for the mean relaxation energy λ, where the two are within twofold. A capture is inverted if it releases more than the final charge's relaxation energy. Light's energies are vertical ones, between the level and that band's edge. They're given where they lie in the gap and both charges keep the carrier on the defect, and don't show that it glows. A width is at half height, for a Gaussian. It takes one vibration along the line for all those in the cell, and so is narrower than they would give wherever soft and stiff ones both take part. A cross-section is for direct capture by many phonons alone, into one final structure, and is the coefficient over √(3kT/m), with the density-of-states mass. It leaves out capture through excited or hydrogen-like states, other vibrations, Auger capture and light, so a real one can be far larger. The carrier is taken to be in its band, though many oxides trap holes by themselves. A host's atom between the sites, with an empty site beside it, has sometimes just swung aside by about 1 Å, with its bonds whole. A small v is a vacancy.", "notes_with_values_in_HSE06_unless_they_name_another_method": ["Some of these results are doubtful; see the notes after them."], "band_gap_eV": {"HSE06": 3.14, "DD-r²SCAN": 3.5, "HISS": 3.68, "r²SCAN": 2.61}, "level_above_valence_band_eV": {"HSE06": 0.2, "DD-r²SCAN": 0.36, "HISS": 0.36}, "distance_between_the_minima_u½Å": {"HSE06": 0.62, "DD-r²SCAN": 1.1, "HISS": 0.97}, "longest_move_of_an_atom_Å": {"HSE06": 0.1, "DD-r²SCAN": 0.21, "HISS": 0.18}, "part_of_each_relaxation_energy_from_ions_beyond_the_cell_eV": 0.09, "states": [{"charge": 0, "net_spin_μB": 0, "structure_in_HSE06": "One Be lies on a 4-fold site of Si, with 4 C at 1.73 to 2.16 Å. One Be lies 0.33 Å from a 4-fold site of Si, with 3 C at 1.74 to 1.94 Å. Those two atoms are 3.32 Å apart.", "relaxation_is_a_rough_one_from_an_extended_curve_in": "HSE06, DD-r²SCAN and HISS", "relaxation_energy_eV": {"HSE06": 0.17, "DD-r²SCAN": 0.23, "HISS": 0.4}, "phonon_energy_meV": {"HSE06": 46, "DD-r²SCAN": 35, "HISS": 56}, "Huang_Rhys_factor": {"HSE06": 2.6, "DD-r²SCAN": 4.6, "HISS": 6.3}}, {"charge": -1, "net_spin_μB": 1, "structure_in_HSE06": "One Be lies on a 4-fold site of Si, with 4 C at 1.73 to 2.18 Å. One Be lies 0.35 Å from a 4-fold site of Si, with 3 C at 1.79 to 1.81 Å. Those two atoms are 3.36 Å apart.", "relaxation_energy_eV": {"HSE06": 0.32, "DD-r²SCAN": 0.56, "HISS": 0.68}, "phonon_energy_meV": {"HSE06": 73, "DD-r²SCAN": 67, "HISS": 81}, "Huang_Rhys_factor": {"HSE06": 3.8, "DD-r²SCAN": 7.8, "HISS": 8.0}}], "electron_capture": {"reaction": "Be_Si–Be_Si(0) + e⁻ → Be_Si–Be_Si(-1)", "centre": "neutral", "energy_released_eV": {"HSE06": 2.94, "DD-r²SCAN": 3.15, "HISS": 3.32}, "barrier_rests_on_an_extended_curve_in": "HSE06, DD-r²SCAN and HISS", "barrier_on_the_curves_eV": {"HSE06": "over 2.5"}, "Marcus's_barrier_eV": {"HSE06": "over 2.5", "HISS": "over 2.5"}, "emitted_light_eV": {"HSE06": 2.62, "DD-r²SCAN": 2.58, "HISS": 2.64}, "its_width_at_0_K_eV": {"HSE06": 0.43, "DD-r²SCAN": 0.48, "HISS": 0.55}, "doubts_on_the_cross_section": "In HSE06 the capture releases over three times its relaxation energy, where one vibration gives far too little, and other routes usually take over.", "direct_multiphonon_cross_section_at_300_K_cm²": {"HSE06": "under 1e-24", "DD-r²SCAN": "under 1e-24", "HISS": "under 1e-24"}, "in_HSE06": {"coupling_eV_per_u½Å": 0.017, "coupling_taken_at": "Be_Si–Be_Si(0)", "Sommerfeld_factor_at_300_K": 1.0}}, "hole_capture": {"reaction": "Be_Si–Be_Si(-1) + h⁺ → Be_Si–Be_Si(0)", "centre": "attractive", "energy_released_eV": {"HSE06": 0.2, "DD-r²SCAN": 0.36, "HISS": 0.36}, "barrier_rests_on_an_extended_curve_in": "HSE06, DD-r²SCAN and HISS", "barrier_on_the_curves_eV": {"HSE06": 0.0, "DD-r²SCAN": 0.03, "HISS": 0.0}, "Marcus's_barrier_eV": {"HSE06": 0.0, "HISS": 0.01}, "absorbed_light_that_frees_the_carrier_eV": {"HSE06": 0.52, "DD-r²SCAN": 0.92, "HISS": 1.04}, "doubts_on_the_cross_section": "A value over 2.6e-14 cm² passes what s-wave scattering allows at 300 K, so it only shows that the capture is very fast.", "direct_multiphonon_cross_section_at_300_K_cm²": {"HSE06": 2.6e-12, "DD-r²SCAN": 4.6e-12, "HISS": 4.4e-12}, "its_range_among_the_hybrids_in_decades": 0.2, "in_HSE06": {"coupling_eV_per_u½Å": 0.29, "coupling_taken_at": "Be_Si–Be_Si(0)", "Sommerfeld_factor_at_300_K": 13.0, "coefficient_at_300_K_cm³_per_s": 2.3e-05, "cross_section_cm²": {"150 K": 5.1e-12, "450 K": 1.7e-12}, "its_activation_energy_near_300_K_eV": -0.03}}, "agreement_between_methods": {"the_level_lies": {"in the gap's lower half": "HSE06, DD-r²SCAN and HISS"}, "the_lower_barrier_on_the_curves_is": {"the hole's": "HSE06, DD-r²SCAN and HISS"}, "the_electron's_capture_is": {"inverted": "HSE06, DD-r²SCAN and HISS"}, "the_hole's_capture_is": {"inverted": "HSE06 and DD-r²SCAN", "not inverted": "HISS"}, "range_of_λ_among_the_hybrids_as_percent_of_its_mean": 74}, "atoms_in_HSE06": {"orbital_that_takes_the_carrier": "By Löwdin's projections at x = 0.5 and one k-point, which can make like atoms differ, it has 22% on C6 (mostly p), 10% on C4 (mostly p) and 5% on C8 (mostly p), and 14% on the half of the atoms that is furthest from the defect.", "bonds_and_near_distances_that_change_most_Å_from_0_to_-1": ["C6–Be2 1.940 → 1.791", "C2–Be2 1.737 → 1.794", "C4–Si2 1.879 → 1.851", "Si1–C2 1.873 → 1.851", "Si3–C6 1.866 → 1.845", "C5–Be1 1.919 → 1.899"], "columns": "atom | place at x = 0, in Å from the defect's middle | move to x = 1, in Å | moments at x = 0 and 1, in μB | Bader charges likewise", "nearest_atoms": ["Be1 | 1.66 -0.09 -0.02 | 0.01 -0.01 -0.01 | 0.06 0.06 | 1.64 1.64", "Be2 | -1.66 0.09 0.02 | -0.02 0.09 -0.05 | -0.05 0.00 | 1.64 1.65", "C1 | 0.45 -0.98 -0.89 | 0.01 -0.01 0.00 | 0.00 0.02 | -2.01 -1.99", "C2 | -1.40 0.02 1.74 | -0.01 -0.01 0.00 | -0.05 0.00 | -2.85 -2.88", "C3 | 1.69 0.02 1.75 | -0.01 0.00 0.00 | 0.05 0.06 | -2.83 -2.84", "C4 | -2.92 -0.87 -0.81 | 0.00 -0.02 0.01 | -0.09 0.00 | -2.80 -2.87", "C5 | 3.20 -0.92 -0.81 | 0.01 0.01 0.00 | 0.03 0.03 | -2.62 -2.67", "C6 | -1.41 1.83 -0.81 | 0.01 -0.05 0.02 | -0.28 0.00 | -2.59 -2.88", "C7 | 1.69 1.91 -0.83 | -0.01 0.01 0.00 | 0.43 0.44 | -2.38 -2.38", "Si1 | -2.92 -0.88 2.35 | 0.01 0.00 -0.01 | -0.01 0.00 | 2.85 2.86", "Si2 | -2.91 -2.63 -0.16 | -0.01 0.00 0.00 | -0.02 0.00 | 2.84 2.85", "Si3 | 0.13 2.63 -0.12 | -0.03 0.01 -0.02 | 0.01 0.04 | 2.85 2.86", "Si4 | -1.40 1.76 -2.68 | 0.00 0.01 0.04 | -0.02 0.00 | 2.87 2.86", "C8 | 0.14 4.44 -0.79 | 0.01 0.01 0.00 | -0.01 0.04 | -2.78 -2.83"]}, "curves_in_HSE06": {"columns": "x | Q in u½Å | the cell's energy in eV above its own minimum, of Be_Si–Be_Si(0) | of Be_Si–Be_Si(-1). Brackets mark a point that the curve leaves out, as one charge's electrons are changing their state there or before it, and a dash one that wasn't obtained.", "points": ["-4.44 | -2.78 | 2.437 | –", "-3.26 | -2.04 | 1.392 | –", "-2.20 | -1.37 | 0.615 | –", "-1.26 | -0.79 | 0.189 | (0.971)", "0.00 | 0.00 | 0.000 | 0.228", "0.25 | 0.16 | 0.006 | 0.131", "0.50 | 0.31 | 0.021 | 0.060", "0.75 | 0.47 | 0.044 | 0.015", "1.00 | 0.62 | (0.064) | 0.000", "1.76 | 1.10 | (0.240) | 0.157", "2.46 | 1.54 | – | 0.631", "3.12 | 1.95 | – | 1.435", "3.76 | 2.35 | – | 2.644"]}, "host_crystal": {"primitive_cell_Å": ["3.0779 0.0000 0.0000", "-1.5390 2.6655 0.0000", "0.0000 0.0000 10.0772"], "supercell_matrix": [[0, 4, 0], [2, -1, -1], [-5, -2, 0]], "nearest_image_Å": 12.3, "means_over_directions_in_r²SCAN": {"optical_permittivity": 6.64, "static_permittivity": 10.0, "mean_longitudinal_optical_phonon_meV": 121}, "masses_of_one_band_and_valley_in_HSE06": {"electron": {"density_of_states": 0.35, "harmonic_mean": 0.34}, "hole": {"density_of_states": 1.6, "harmonic_mean": 0.68}}}, "notes_on_the_results": {"notes_with_values_in_HSE06_unless_they_name_another_method": ["When the lowest Be_Si–Be_Si(-1) was given a hole, it relaxed to a state 0.07 eV above the lowest Be_Si–Be_Si(0).", "In r²SCAN a carrier spread over the cell on relaxing, so there are no values."]}, "run_times": ["HSE06 relaxation and search for lower electronic states in our DFT code, 4 runs (160 atoms): 30 to 37 s each on one H100.", "HSE06 in our DFT code: both charges' relaxations, the points of both curves, and the searches for lower electronic states (160 atoms): 201 s on one H100.", "HSE06 relaxation of the perfect supercell, and band edges in the primitive cell, in our DFT code (160 atoms): 12 s on one H200.", "HSE06 electron–phonon couplings with the band edges in our DFT code (160 atoms): 138 s on one H100.", "DD-r²SCAN in our DFT code: both charges' relaxations, the points of both curves, and the searches for lower electronic states (160 atoms): 330 s on one H100.", "DD-r²SCAN relaxation of the perfect supercell, and band edges in the primitive cell, in our DFT code (160 atoms): 15 s on one H100.", "HISS in our DFT code: both charges' relaxations, the points of both curves, and the searches for lower electronic states (160 atoms): 389 s on one H100.", "HISS relaxation of the perfect supercell, and band edges in the primitive cell, in our DFT code (160 atoms): 33 s on one H200.", "r²SCAN in our DFT code: both charges' relaxations, the points of both curves, and the searches for lower electronic states (160 atoms): 1,214 s on 32 vCPUs (Intel Xeon 6975P-C).", "r²SCAN relaxation of the perfect supercell, and band edges in the primitive cell, in our DFT code (160 atoms): 17 s on 32 vCPUs (AMD EPYC)."]}